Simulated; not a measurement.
{"formula": "PbS", "space_group": "Fm-3m", "property": "a dopant's or impurity's charge states, levels and formation energy", "of": {"defect": "Fe on Pb's site"}, "series": ["Guests on Pb's site in PbS (Fm-3m)", "Fe on Pb's site in different crystals"], "results": {"r²SCAN+rVV10": {"method": {"name": "r²SCAN+rVV10 supercell at one k-point, searched from several starting structures in PBEsol, corrected for its size, and set against HSE06's band edges, with the energies of the states that are stable or nearly so from a larger supercell of 128 atoms at four k-points", "program": "VASP 6.6.1 for the supercells and the alignment of the band edges, and our DFT code for the host's permittivities, gap in HSE06 and competing phases, with our own scripts for the search, the relaxations and the size correction", "known_error": "As it's run here, against 45 measured levels of 3d metals on a site (19 in Si or Ge), this method was 0.21 eV off on average, or 17% of the gap (101% at worst), and mostly too high, where guessing mid-gap is 24% off. Any that it didn't find in the gap (8) count as at its edge. That missed our pass mark, since it often mistook the change from one guest to another. As it's run here, 30 levels of 3d metals were 0.19 eV from measured ones on average, or 22% of their mean depth, and mostly too high. Any that it didn't find in the gap (1) count as at its edge. For impurities of all sorts it missed our pass mark in Ge, since it lacked over a fifth of the levels and it often mistook the change from one guest to another: 29 levels were 24% of the gap off on average, and mostly too high. The tests of the method as it's run here weren't blind: the calculation, and our rules for which values count, were refined after results on those cases had been seen, though nothing was fitted to them. With earlier builds and no larger supercell, a blind test passed our mark on 28 levels of Ti to Cu, nearly all in tetrahedral semiconductors, whose depths were 0.18 eV from measured ones on average (21% of the mean depth), though both in gaps of over 3.5 eV were 0.8 eV too high. Formation energies were checked only for 8 interstitial 3d metals in Si, and were 0.43 eV (16%) from measured ones on average, and mostly too low.", "formation_energies": "They are VASP's, all lowered by 0.04 eV, which is our DFT code's difference from it on single points at a charge of 0, each with its own elements. That is because VASP's PAW files here are lighter."}, "values": {"host_band_gap_in_HSE06_eV": 0.8, "stable_charges": [1, 0], "transition_levels": [{"charges": "+1/0", "above_valence_band_eV": 0.3, "below_conduction_band_eV": 0.5}], "formation_energy_with_fermi_level_at_valence_band_top_eV": {"+1": 0.66, "0": 0.96}, "formation_energy_with_fermi_level_in_mid_gap_eV": 0.96, "growth_for_these_energies": {"favours_the_defect": "most", "chemical_potentials_from_elements_at_0_K_eV": {"Fe": 0.0, "Pb": -0.26}, "in_equilibrium_with": ["solid FeS from the Materials Project"]}, "unpaired_electrons": {"+1": 5, "0": 4}}, "bader_charges": {"method": "Bader's partition of r²SCAN+rVV10's density in our DFT code, on VASP's structures and spins, in units of e. They are usually much smaller than formal charges.", "by_the_cell's_charge": {"+1": {"guest": 1.26, "atom_that_it_replaces": 1.06, "nearest_neighbours": [{"element": "S", "count": 4, "mean_charge": -1.01, "in_the_perfect_crystal": -1.06}]}, "0": {"guest": 1.09, "atom_that_it_replaces": 1.06, "nearest_neighbours": [{"element": "S", "count": 4, "mean_charge": -1.07, "in_the_perfect_crystal": -1.06}]}}}, "second_code": {"method": "Our DFT code repeated the stable states in r²SCAN+rVV10 as single points on VASP's structures and spins, with its own PAW files and its own energies of the elements. It then searched each for a lower electronic state, with the spin free and the atoms held. The structures, the band edges, any change in a larger supercell and any hydrogen-like estimate are taken from the first calculation, so those aren't checked.", "levels_above_valence_band": {"(+1/0)": {"VASP_eV": 0.3, "dft_eV": 0.3, "difference_as_percent_of_the_gap": -0.5}}, "formation_energy_from_the_elements_in_mid_gap": {"VASP_eV": 1.27, "dft_eV": 1.23, "difference_as_percent": -3.2}, "search_by_charge": {"+1": "It found no state more than 0.05 eV lower.", "0": "It found no state more than 0.05 eV lower."}}}, "HSE06": {"method": {"name": "HSE06 supercell at one k-point, with the atoms relaxed from where r²SCAN+rVV10 left them after a search in PBEsol, and corrected for its size, with r²SCAN+rVV10's changes of energy in a larger supercell of 128 atoms at four k-points", "program": "Our DFT code, after the semilocal runs in VASP 6.6.1, with our own scripts for the search, the relaxations and the size correction", "known_error": "As it's run here, against 45 measured levels of 3d metals on a site (19 in Si or Ge), this method was 0.18 eV off on average, or 16% of the gap (101% at worst), where guessing mid-gap is 24% off. Any that it didn't find in the gap (7) count as at its edge. That missed our pass mark, since it often mistook the change from one guest to another. As it's run here, 30 levels of 3d metals were 0.18 eV from measured ones on average, or 21% of their mean depth. Any that it didn't find in the gap (5) count as at its edge. For impurities of all sorts it missed our pass mark in Ge, since it lacked over a fifth of the levels and it often mistook the change from one guest to another: 30 levels were 24% of the gap off on average, and mostly too high. The tests of the method as it's run here weren't blind: the calculation, and our rules for which values count, were refined after results on those cases had been seen, though nothing was fitted to them."}, "values": {"host_band_gap_eV": 0.8, "stable_charges": [0], "transition_levels": []}}, "DD-RSH-CAM": {"method": {"name": "DD-RSH-CAM supercell at one k-point, with the atoms relaxed from where r²SCAN+rVV10 left them after a search in PBEsol, and corrected for its size, with r²SCAN+rVV10's changes of energy in a larger supercell of 128 atoms at four k-points", "program": "Our DFT code, after the semilocal runs in VASP 6.6.1, with our own scripts for the search, the relaxations and the size correction", "known_error": "As it's run here, against 42 measured levels of 3d metals on a site (19 in Si or Ge), this method was 0.23 eV off on average, or 19% of the gap (89% at worst), where guessing mid-gap is 24% off. Any that it didn't find in the gap (7) count as at its edge. That missed our pass mark, since it often mistook the change from one guest to another. It gave no value for 3 more. As it's run here, 27 levels of 3d metals were 0.44 eV from measured ones on average, or 51% of their mean depth. We count that as a miss. Any that it didn't find in the gap (7) count as at its edge. It gave no value for 3 more, which may be the harder ones. For impurities of all sorts it missed our pass mark in Ge, since it lacked over a fifth of the levels and it often mistook the change from one guest to another: 30 levels were 23% of the gap off on average, and mostly too high. The tests of the method as it's run here weren't blind: the calculation, and our rules for which values count, were refined after results on those cases had been seen, though nothing was fitted to them."}, "values": {"host_band_gap_eV": 0.59, "stable_charges": [0], "transition_levels": []}}}, "formation_energy_from_the_elements_in_mid_gap": {"about": "The guest comes from its element at 0 K, and any atom that it replaces returns to its own, so no compound limits their chemical potentials. The Fermi level is in the middle of HSE06's gap, and each method has its own lowest charge there. The elements have r²SCAN's structures and magnetic orders in each method, but for weak moments and moves worth under 0.05 eV, and any change that r²SCAN found in a larger supercell is added in each. Unless it's noted otherwise, the r²SCAN and rev-vdW-DF2 values are VASP's, shifted by our DFT code's difference from it on single points in r²SCAN. The HSE06 value comes from the same code and supercells as its levels, with no dispersion forces. The rev-vdW-DF2 value comes from single points in VASP on r²SCAN's structures and spins, at each charge within 0.5 eV of the lowest in r²SCAN. HSE06's and rev-vdW-DF2's formation energies haven't been checked against measurements. HSE06's value rests on elemental Fe, and a hybrid is poorly suited to a magnetic metal.", "r²SCAN+rVV10": {"program": "VASP, shifted towards our DFT code", "charge": 0, "energy_eV": 1.23}, "HSE06": {"program": "our DFT code", "charge": 0, "energy_eV": 0.08, "by_charge_with_fermi_level_at_valence_band_top_eV": {"0": 0.08}}, "rev-vdW-DF2": {"program": "VASP, shifted towards our DFT code", "charge": 0, "energy_eV": 1.61}, "agreement": {"on_the_sign": "too near zero to tell", "spread_eV": 1.53, "spread_as_percent_of_the_mean_size": 157}}, "explaining_quantities": {"about": "These are for the first supercell, and the charges that came out stable, except those whose energy is only an estimate. Each functional relaxes from the last one's structure, and stops once it's predicted to gain under 8 meV more (16 in r²SCAN, after its first step), so distances may be a few hundredths of an Å off its own minimum, or still the last one's. One k-point can split bonds that should be equal, by as much as 6% for a soft centre in a narrow gap, and so a splitting of that size doesn't show a real distortion. A guest's move off its site may be false too. Orbitals are Kohn–Sham ones at the supercell's one k-point, which misses the band edges, and count from that functional's own valence-band top with no correction for the cell's charge, so they aren't transition levels. The nearest atoms needn't all be bonded.", "host_band_edges_on_r²SCAN+rVV10's_structure_with_the_mean_potentials_aligned": {"r²SCAN+rVV10": {"valence_band_top_eV": 0.0, "conduction_band_bottom_eV": 0.6}, "HSE06": {"valence_band_top_eV": -0.15, "conduction_band_bottom_eV": 0.66}}, "host_static_permittivity_in_r²SCAN_principal_values": [217.1, 217.1, 217.1], "r²SCAN+rVV10": {"moments_and_shares": "within VASP's atomic spheres", "nearest_atoms_of_the_replaced_atom_Å": {"S": [2.97, 2.97, 2.97, 2.97, 2.97, 2.97]}, "by_charge": {"+1": {"nearest_atoms_Å": {"S": [2.33, 2.33, 2.33, 2.33, 3.59, 3.59]}, "guest_off_its_site_Å": 0.57, "largest_move_of_a_host_atom_Å": 0.76, "the_cell's_moment_μB": 5, "moment_on_the_guest_μB": 3.69, "highest_filled_orbital": {"eV": -0.42, "percent_on_the_guest": 3}, "lowest_empty_orbital": {"eV": 0.32, "percent_on_the_guest": 82}}, "0": {"nearest_atoms_Å": {"S": [2.4, 2.4, 2.42, 2.42, 3.53, 3.53]}, "guest_off_its_site_Å": 0.61, "largest_move_of_a_host_atom_Å": 0.66, "the_cell's_moment_μB": 4, "moment_on_the_guest_μB": 3.42, "highest_filled_orbital": {"eV": 0.16, "percent_on_the_guest": 84}, "lowest_empty_orbital": {"eV": 0.92, "percent_on_the_guest": 24}}}}, "HSE06": {"moments_and_shares": "Hirshfeld's and Voronoi's, in our DFT code", "nearest_atoms_of_the_replaced_atom_Å": {"S": [2.97, 2.97, 2.97, 2.97, 2.97, 2.97]}, "by_charge": {"0": {"nearest_atoms_Å": {"S": [2.43, 2.43, 2.47, 2.47, 3.45, 3.45]}, "guest_off_its_site_Å": 0.52, "largest_move_of_a_host_atom_Å": 0.61, "the_cell's_moment_μB": 4, "moment_on_the_guest_μB": 3.6, "highest_filled_orbital": {"eV": -0.46, "percent_on_the_guest": 7}, "lowest_empty_orbital": {"eV": 1.22, "percent_on_the_guest": 1}}}}, "DD-RSH-CAM": {"moments_and_shares": "Hirshfeld's and Voronoi's, in our DFT code", "nearest_atoms_of_the_replaced_atom_Å": {"S": [2.97, 2.97, 2.97, 2.97, 2.97, 2.97]}, "by_charge": {"0": {"nearest_atoms_Å": {"S": [2.48, 2.48, 2.54, 2.54, 3.3, 3.31]}, "guest_off_its_site_Å": 0.38, "largest_move_of_a_host_atom_Å": 0.53, "the_cell's_moment_μB": 4, "moment_on_the_guest_μB": 3.76, "highest_filled_orbital": {"eV": -0.52, "percent_on_the_guest": 1}, "lowest_empty_orbital": {"eV": 1.02, "percent_on_the_guest": 0}}}}}, "structure": {"host": {"relaxed_in": "r²SCAN+rVV10", "relaxed_by": "our DFT code", "cell": {"a": 5.942}, "sites": [["Pb", "4a", 0, 0, 0], ["S", "4b", 0.5, 0.5, 0.5]], "starting_structure": "a measured one from the Crystallography Open Database"}, "defect_in_r²SCAN+rVV10": {"supercell_vectors_Å": [[8.913, 0.0, -8.913], [0.0, 8.913, -8.913], [8.913, 8.913, 0.0]], "the_16_nearest_atoms_from_the_guest_by_charge_Å": {"+1": [["S", -0.49, -2.22, -0.49], ["S", -0.49, 2.22, -0.49], ["S", 2.31, 0.0, -0.35], ["S", -0.35, 0.0, 2.31], ["S", -0.41, -0.01, -3.57], ["S", -3.57, -0.01, -0.41], ["Pb", 2.68, 0.01, 2.68], ["Pb", 2.58, -2.98, -0.36], ["Pb", -0.36, -2.98, 2.58], ["Pb", -0.36, 2.99, 2.57], ["Pb", 2.57, 2.99, -0.36], ["Pb", 2.58, 0.01, -3.37], ["Pb", -3.37, 0.01, 2.58], ["Pb", -3.34, -2.88, -0.37], ["Pb", -0.37, -2.88, -3.34], ["Pb", -3.33, 2.89, -0.37]], "0": [["S", -0.44, 2.32, -0.44], ["S", -0.44, -2.32, -0.44], ["S", -0.43, -0.01, 2.39], ["S", 2.39, -0.01, -0.42], ["S", -3.5, -0.01, -0.44], ["S", -0.44, -0.01, -3.51], ["Pb", 2.61, 0.0, 2.61], ["Pb", -0.36, -2.95, 2.58], ["Pb", -0.36, 2.96, 2.57], ["Pb", 2.59, -2.95, -0.36], ["Pb", 2.58, 2.96, -0.36], ["Pb", -3.33, 0.0, 2.55], ["Pb", 2.56, 0.0, -3.33], ["Pb", -3.27, -2.87, -0.37], ["Pb", -0.37, -2.87, -3.28], ["Pb", -3.28, 2.88, -0.37]]}}}, "notes": {"on all the methods": ["Charges from +4 to −4 were calculated, in a supercell of 54 atoms whose images lie 12.6 Å apart. There, at one mean-value k-point, away from Γ, VASP relaxed 76 defect structures with PBEsol, and then, with r²SCAN+rVV10, the best at each charge that the defect held. A relaxation stops, often at its first step in the second functional, once it is predicted to gain under 4 meV more in the first or 8 meV in the second (16 after its first step), and that gain is counted. One that runs out of steps may have up to 50 meV left. The size correction (after Kumagai and Oba) uses a static permittivity of over 200. Of the structures in PBEsol, 24 began from random distortions, at charges of +1 and 0. Where PBEsol left other forms near the best there, the lowest few were relaxed in r²SCAN+rVV10 too. Last, one in PBEsol began from the best structure of a nearby charge. That stage found no clearly lower state that is counted. Since the first supercell's size can decide between close structures, two more of them, at a charge of 0, were relaxed in r²SCAN+rVV10 in a larger one too. No clearly lower state came of that.", "An electron that might trap itself beside it wasn't sought.", "Only the nearest neighbours are listed, so longer bonds may be left out.", "Every value leaves out spin–orbit coupling, which in r²SCAN+rVV10 narrows the host's gap by 0.48 eV (82%).", "The host was relaxed with its symmetry kept. On a coarser k-mesh that both codes took, VASP's gap with the supercell's PAW files differs from our DFT code's in HSE06 by +0.011 eV (+1.4%), and in DD-RSH-CAM by +0.051 eV (+8.7%). The conduction-band bottom is set by our DFT code's gap, so depths below it from VASP's cells would change by as much against VASP's own.", "DD-RSH-CAM's share of exact exchange comes from the electronic permittivity in r²SCAN, and wasn't made self-consistent. Fitted to the screening in the random-phase approximation on r²SCAN's bands, its inverse range is 1.22 Å⁻¹.", "Spin–orbit coupling closes the host's gap in r²SCAN, or nearly does, and may invert its bands, so that gap's change may understate how far the edges move.", "The search can still miss a lower structure. In 91 settled defects of a random sample, twelve further random starting structures at each charge that they held lowered the least energy at some Fermi level by over 0.1 eV in 11, in r²SCAN's first supercell. The median of those falls was 0.4 eV (17% of the gap), and the largest 1.9 eV. Counting unstable charges too, 27 of 424 states fell by over 0.1 eV. This record's values include no such further random structures.", "To scale any error here, 0.1 eV is 12% of this crystal's gap in HSE06. The tests and other runs of ours that the methods' notes cite mostly used earlier builds of the programs."], "on r²SCAN+rVV10": ["Aligned by the mean electrostatic potential, HSE06's valence-band top lies 0.15 eV below r²SCAN+rVV10's, and its conduction-band bottom 0.06 eV above r²SCAN+rVV10's, whose gap is 0.60 eV with the supercell's settings. Unless it is said below, a deep level stays put while those edges move, so its depth changes by that edge's shift.", "With r²SCAN+rVV10, VASP also relaxed the states that are stable or nearly so in a larger supercell, of 128 atoms whose images lie 16.8 Å apart, and corrected them likewise. That changed their energies by +0.20 eV at +1 and +0.19 eV at 0. In that cell they and the perfect crystal were last relaxed with four k-points in place of one, which by itself changed their energies by up to 0.06 eV. The results include those changes, while the structures and the relaxation that follows a capture are the first cell's. Any other charge takes the change of the nearest one that was repeated. Counting from the valence-band top, the first cell alone gave (+1/0) at 0.31 eV. A still larger cell might move the formation energy by up to as much again, either way.", "At a charge of 0, with four unpaired electrons and 93% of the atoms' spin on one Fe, it has 4 S at 2.41 Å, where Pb had 6 S at 2.97 Å (of which 2 S are now 3.53 Å away), and lies 0.6 Å off the site. At a charge of +1, with five unpaired electrons and 83% of the atoms' spin on one Fe, it has 4 S at 2.33 Å, where Pb had 6 S at 2.97 Å (of which 2 S are now 3.59 Å away), and lies 0.6 Å off the site, and 2 S atoms have moved 0.8 Å towards the defect's site.", "At a charge of +1 the defect can capture an electron from the conduction-band bottom, which frees 0.50 eV. The atoms then move, by 3.1 amu^½ Å in mass-weighted distance, and give 0.30 eV to phonons, so the emission peaks at 0.20 eV. Of that relaxation, 0.12 eV is the correction for the cell's size, mostly for the ions' polarisation beyond it. The motion and its forces are only those within the cell. By the forces that set off that motion, the phonons' mean energy is 24 meV, and so the Huang–Rhys factor is 13. That makes the band 0.20 eV wide at half its height in the cold, and 0.30 eV at 300 K. The two states' parabolas cross 0.03 eV up, which is the classical barrier to capture without light. Any error in HSE06's gap passes into these energies. Stiff modes rule the phonons' mean energy, so the Huang–Rhys factor is a lower bound. This isn't the light of a transition within Fe's own d or f shells, which wasn't calculated. By these energies so much of what the capture frees goes to phonons that it would hardly give light, so its peak and width are only for information. In our tests of an earlier version of this method in GaN, emission peaks were 0.15 to 0.9 eV too low, or 4 to 26% of its gap.", "Where Fe has a partly filled d or f shell, its levels are less sure, since r²SCAN misplaces such a shell.", "No formation energy is given at a charge of −2 or −4, where the spin that lay lowest in PBEsol had some of its charge in a band, so that the one that was kept may be an excited state.", "The chemical potentials rest on energies at 0 K in r²SCAN+rVV10, by our DFT code, of the elements, the host and any competing phases, each relaxed within its symmetry and searched for lower magnetic states in small cells. Those phases were picked from lists of known and predicted crystals by earlier calculations and learned potentials' estimates, so one may have been missed. Unmeasured cells that seem to be only the host with a little of the guest weren't counted.", "The formation energy depends only on the difference between the two chemical potentials, and other pairs may give the same."], "on HSE06": ["Our DFT code then relaxed the perfect cell and six of the defect's structures in HSE06, on the same lattice but without dispersion forces. The perfect cell's atoms hardly moved. The valence-band top is the perfect cell's highest level, moved by HSE06's step from its k-point to the true top, and the gap of 0.8 eV is HSE06's by our DFT code.", "At each structure's end our DFT code searched for a lower electronic state, with the net spin free. The atoms were held in that search, so it can miss a state that is lower only once they have moved. At a charge of −2 it found a state 2.11 eV lower, with a net moment of 2.0 μB, which isn't counted, since a carrier is in a band or a wide orbital there, which gains too much by exchange with itself in so small a cell.", "With r²SCAN+rVV10, VASP also relaxed the states that are stable or nearly so in a larger supercell, of 128 atoms whose images lie 16.8 Å apart, and corrected them likewise. That changed their energies by +0.20 eV at +1 and +0.19 eV at 0. In that cell they and the perfect crystal were last relaxed with four k-points in place of one, which by itself changed their energies by up to 0.06 eV. HSE06 wasn't run in that cell, and its energies at those charges are given the same changes. Any other charge takes the change of the nearest one that was repeated.", "The defect is neutral at every Fermi level, with no level found in the gap. No positive state was found to be stable in the gap (though the crossing (+1/0) lies only 0.14 eV inside the valence band). No negative state was found to be stable in the gap.", "Counting from the valence-band top, the study from r²SCAN+rVV10's energies, in the same gap, has (+1/0) at 0.31 eV.", "At a charge of 0, with four unpaired electrons and 90% of the atoms' spin on one Fe, it has 4 S at 2.43 to 2.47 Å, where Pb had 6 S at 2.97 Å (of which 2 S are now 3.45 Å away), and lies 0.5 Å off the site.", "In HSE06 some of the charge is in a band at a charge of −4, so that state is left out.", "The defect's own relaxation in HSE06 gained 0.03 eV at +1, 0.03 eV at 0 and 0.15 eV at −2.", "Where Fe has a partly filled d or f shell, its levels are less sure, since its starting structures and spins come from semilocal functionals, and a hybrid too can misplace such a shell."], "on DD-RSH-CAM": ["Our DFT code then relaxed the perfect cell and six of the defect's structures in DD-RSH-CAM, on the same lattice but without dispersion forces. The perfect cell's atoms hardly moved. The valence-band top is the perfect cell's highest level, moved by DD-RSH-CAM's step from its k-point to the true top, and the gap of 0.6 eV is DD-RSH-CAM's by our DFT code. DD-RSH-CAM's share of exact exchange falls from 100% at short range to 7% at long range, which is the inverse of the crystal's electronic permittivity, and is half way between at 0.4 Å.", "At each structure's end our DFT code searched for a lower electronic state, with the net spin free. The atoms were held in that search, so it can miss a state that is lower only once they have moved. For the states that count it found none more than 0.03 eV lower.", "With r²SCAN+rVV10, VASP also relaxed the states that are stable or nearly so in a larger supercell, of 128 atoms whose images lie 16.8 Å apart, and corrected them likewise. That changed their energies by +0.20 eV at +1 and +0.19 eV at 0. In that cell they and the perfect crystal were last relaxed with four k-points in place of one, which by itself changed their energies by up to 0.06 eV. DD-RSH-CAM wasn't run in that cell, and its energies at those charges are given the same changes. Any other charge takes the change of the nearest one that was repeated.", "The defect is neutral at every Fermi level, with no level found in the gap. No positive state was found to be stable in the gap (though the crossing (+1/0) lies only 0.28 eV inside the valence band). No negative state was found to be stable in the gap.", "Counting from the valence-band top, the study from r²SCAN+rVV10's energies, in HSE06's gap of 0.8 eV, has (+1/0) at 0.31 eV. That puts (+1/0) 0.50 eV below HSE06's conduction-band bottom.", "At a charge of 0, with four unpaired electrons and 94% of the atoms' spin on one Fe, it has 4 S at 2.48 to 2.54 Å, where Pb had 6 S at 2.97 Å (of which 2 S are now 3.31 Å away), and lies 0.4 Å off the site.", "In DD-RSH-CAM some of the charge is in a band at a charge of −2 and −4, so those are left out.", "The defect's own relaxation in DD-RSH-CAM gained 0.03 eV at +1 and 0.11 eV at 0.", "Where Fe has a partly filled d or f shell, its levels are less sure, since its starting structures and spins come from semilocal functionals, and a hybrid too can misplace such a shell."]}, "run_times": ["HSE06 single point, with a search for lower states, in our DFT code (54 atoms): 231 s on 8 vCPUs (AMD EPYC).", "HSE06 relaxation, with a search for lower states, in our DFT code, 7 runs (54 atoms): 129 to 1,961 s each on 8 vCPUs (AMD EPYC).", "HSE06 band edges of the host in our DFT code (2 atoms): 14 s on 16 vCPUs (Intel Xeon).", "DD-RSH-CAM single point, with a search for lower states, in our DFT code (54 atoms): 337 s on 8 vCPUs (Intel Xeon).", "DD-RSH-CAM relaxation, with a search for lower states, in our DFT code, 7 runs (54 atoms): 264 to 7,510 s each on 8 vCPUs (AMD EPYC, Intel Xeon).", "DD-RSH-CAM band edges of the host in our DFT code (2 atoms): 18 s on 16 vCPUs (Intel Xeon).", "HSE06 single point of a reference in our DFT code, 2 runs (1 atoms): 17 to 43 s each on 8 vCPUs (AMD EPYC, Intel Xeon).", "r²SCAN+rVV10 single point, with a search for lower states, in our DFT code, 3 runs (54 atoms): 73 to 143 s each on 8 vCPUs (AMD EPYC).", "r²SCAN+rVV10 single point of a reference in our DFT code, 2 runs (1 atoms): 3 to 4 s each on 8 vCPUs (AMD EPYC)."]}